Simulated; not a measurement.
{"formula": "BeB12C2", "space_group": "R-3m", "property": "electric field gradients and quadrupole couplings", "method": {"name": "r²SCAN", "program": "dft", "known_error": "In our tests on 74 crystals, none a known magnet or with a U, 83 quadrupole couplings lay typically 10% from the measured ones, but small ones can be far off, and in four salts with nearly degenerate d orbitals Fe's Mössbauer splittings were mostly 1.6 to 3 times too large."}, "notes": ["The gradients are for atoms at rest. Vzz is the tensor's principal value of largest size. A coupling is the size of eQVzz/h, for the isotope's tabulated quadrupole moment Q (Stone, IAEA, INDC(NDS)-0833, 2021). A site's number counts its element's sites in the structure's order.", "The gradients are those of the magnetic state, whose order, uneven filling of the orbitals or slight distortion can give a site a gradient or an asymmetry that the structure's symmetry forbids. Where it makes a site's atoms differ, the largest is given. An NQR line leaves out the hyperfine field of that order, which would split it.", "The remaining notes are on the crystal's structure and ground state.", "r²SCAN can choose the wrong magnetic order, or give one to a crystal that really has none."], "caution": "The crystal's structure or ground state is in some doubt; see the notes after the results.", "values": {"sites": {"Be": {"Vzz_1e21_V_per_m2": -1.34, "asymmetry": 0.0, "isotope": "9Be", "quadrupole_coupling_size_MHz": 1.71, "highest_NQR_line_MHz": 0.857}, "B1": {"Vzz_1e21_V_per_m2": -1.43, "asymmetry": 0.01, "Vzz_axis": "towards a neighbouring B", "isotope": "11B", "quadrupole_coupling_size_MHz": 1.4, "highest_NQR_line_MHz": 0.699}, "B2": {"Vzz_1e21_V_per_m2": -0.76, "asymmetry": 0.56, "Vzz_axis": "at right angles to c (towards a neighbouring C)", "isotope": "11B", "quadrupole_coupling_size_MHz": 0.75, "highest_NQR_line_MHz": 0.394}, "C": {"Vzz_1e21_V_per_m2": 2.72, "asymmetry": 0.0}}}, "structure": {"cell": {"a": 5.594, "c": 12.324}, "sites": [["Be", "3a", 0, 0, 0], ["B", "18h", 0.1097, 0.8903, 0.3872], ["B", "18h", 0.1612, 0.8388, 0.1422], ["C", "6c", 0, 0, 0.1349]], "relaxed_in": "r²SCAN", "starting_structure": "a calculated one from the Materials Project"}, "ground_state": {"method": "r²SCAN", "program": "dft", "energy_above_hull_meV_per_atom": 97, "magnetic_order": "antiferromagnetic"}, "notes_on_the_results": {"notes": ["By Löwdin's projections, B1's p orbital along the axis of Vzz holds 0.92 electrons, and the two across it 0.70 each on average; B2's p orbital along the axis of Vzz holds 0.81 electrons, and the two across it 0.76 each on average. These counts move charge from anions to cations, so they compare only between sites with like neighbours, and to about 0.03 electron. In our tests such counts followed large changes of a gradient, but not always those of about 10%.", "The remaining notes are on the crystal's structure and ground state.", "In r²SCAN, a gap as narrow as this crystal's is often half the real one, or less."]}, "run_times": {"this_property": ["r²SCAN single point with electric field gradients (30 atoms, 196 k-points, spin-polarised): 13 s on 16 vCPUs (AMD EPYC).", "r²SCAN single point (30 atoms, 196 k-points, spin-polarised): 19 s on 16 vCPUs (AMD EPYC).", "Together these used 8.5 vCPU-minutes."]}}